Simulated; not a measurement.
{"formula": "ZrMnCo2Ir2Al2", "space_group": "P-4m2", "property": "Mössbauer parameters", "of": {"nucleus": "193Ir"}, "method": {"name": "r²SCAN", "program": "dft", "known_error": "These runs use the DFT code's usual PAW data, as the ground state did."}, "notes": ["The hyperfine field rests on the calculated magnetic order, leaves out its orbital and dipolar parts, which can be as large, and isn't given as a value. It has hardly been tested at this nucleus, and may be several times off.", "Spin–orbit coupling is left out, which can move the gradients at and beside Ir. In our tests it moved some heavy elements' by next to nothing, and Bi's in Bi₂Se₃ by over half.", "The gradients are those of the magnetic state, whose order, uneven filling of the orbitals or slight distortion can give a site a gradient or an asymmetry that the structure's symmetry forbids.", "The remaining notes are on the crystal's structure and ground state.", "r²SCAN puts the magnetic metals Cr, Fe and Co too low in energy beside many of their compounds, so one that has been made can seem unstable, most of all where that element is among its competing phases.", "r²SCAN can give a metal moments that are too large, or that the real one lacks, and can choose the wrong order."], "values": {"sites": {"Ir": {"isomer_shift_mm_per_s": 0.89, "quadrupole_splitting_mm_per_s": -1.04, "Vzz_1e21_V_per_m2": -6.39, "asymmetry": 0.59, "Vzz_axis": "at right angles to c", "contact_hyperfine_field_T": null}}}, "structure": {"cell": {"a": 4.247, "c": 6.157}, "sites": [["Zr", "1a", 0, 0, 0], ["Mn", "1c", 0.5, 0.5, 0.5], ["Co", "2g", 0, 0.5, 0.2665], ["Ir", "2g", 0, 0.5, 0.7381], ["Al", "1b", 0.5, 0.5, 0], ["Al", "1d", 0, 0, 0.5]], "relaxed_in": "r²SCAN", "starting_structure": "a calculated one from the Open Quantum Materials Database"}, "ground_state": {"method": "r²SCAN", "program": "dft", "energy_above_hull_meV_per_atom": 6, "magnetic_order": "ferromagnetic"}, "notes_on_the_results": {"notes": ["The parameters are for atoms at rest. Velocities are for the γ ray of 73 keV. The splitting has the sign of eQVzz, for the ground level's tabulated quadrupole moment Q of +751 mb (Stone, IAEA, INDC(NDS)-0833, 2021).", "At Ir the calculation gives a contact hyperfine field of −29.7 T, counted as positive along the crystal's net spin moment.", "By Löwdin's projections in the DFT code, Ir's d orbitals hold 8.12 electrons, and dxy + dx²−y² − (dxz + dyz)/2 − dz² is −0.01, with z along the axis of Vzz. These counts move charge from anions to cations, so they compare only between sites with like neighbours, and to about 0.03 electron. A positive imbalance makes Vzz more positive, but uneven p orbitals, which aren't counted, often outweigh it.", "The isomer shift is against Ir metal, from the density at the nucleus by a straight line that is fitted to the measured shifts of 7 sites. So few sites make the known error itself unsure, and five of them are complex ions, which we calculated in salts of our own choice."]}, "run_times": {"this_property": ["r²SCAN single point with electric field gradients (8 atoms, 3,528 k-points, spin-polarised): 97 s on 16 vCPUs (Intel Xeon).", "r²SCAN single point with electric field gradients on a coarser k-mesh as a check (8 atoms, 1,694 k-points, spin-polarised): 1.7 min on 4 vCPUs (Intel Xeon).", "r²SCAN single point (8 atoms, 768 k-points, spin-polarised): 96 s on 4 vCPUs (AMD EPYC).", "Together these used 39 vCPU-minutes."]}}